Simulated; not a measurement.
{"step": "IrCl3* → IrCl2* + Cl*", "covered_by": "CH3*, 12 in the cell, or 7.6 a nm²", "face": "IrSi(011)", "about": "Part of a network of reactions for the thermal atomic layer deposition of IrSi on itself. The slab was cut from the crystal at rev-vdW-DF2's lattice (a = 5.556, b = 3.295, c = 6.265 Å), and is 7.4 Å thick, with its lowest 50% of atoms held and Si outermost. In rev-vdW-DF2 it had the lowest surface energy, by only 1 to 3%, of 38 endings of 9 low-index faces that aren't polar, each in its smallest cell, at chemical potentials midway between those of the film's equilibria with its two neighbouring solids. In rev-vdW-DF2's tests of this slab with Cl, CO and an adatom, a finer k-mesh than the energies' moved an energy of adsorption by up to 0.03 eV (1.6%), and more held layers by 0.07 eV (4.1%), where the percentages are of those energies' mean size.", "method": "Plane-wave PAW DFT in our DFT code. rev-vdW-DF2 made the structures and vibrations, from starts that learned potentials proposed, and r²SCAN+rVV10, optB88-vdW and RPBE are single points on those structures. optB88-vdW is close kin to rev-vdW-DF2, so their agreement shows little. RPBE has no dispersion, so it binds large fragments too weakly, to the slab and to each other. A star marks what is adsorbed. Energies are electronic, with no zero-point energy unless they say so. PET-MAD ran with D3 dispersion. The slab is Ir48Si48, with its lowest 48 atoms held, in a cell of 1.57 nm² by 22.5 Å, with a dipole correction. Its k-mesh is 2×2 shifted for structures and 2×2 shifted for energies, which are extrapolated from a Gaussian smearing of 0.2 eV. Each energy had a search for lower electronic states. rev-vdW-DF2's also tested for a magnet, and the other methods have spin only where it found one. In a bond or a structure the slab's atoms are marked (s) and the layer's (l), and z is from the slab's highest atom under the layer alone. Atoms count as bonded within 1.22 times the sum of their covalent radii plus 0.1 Å, and hollows of different stacking aren't told apart. Wavenumbers are with the slab held still, so by the reduced mass the stretch of a bond to one of its atoms is too low, by up to about half where that atom is much the lighter. The layer is held still too, so the stretch of a heavy atom's bond to one of its light atoms can be several times too low. The layer's copies are spectators, and whatever the equation names is added to them. Every structure has that same count, which stay whole on the slab but are arranged anew, and its energy is taken against the layer alone, as its own search arranged it, which needn't be the lowest way. What is added can squeeze the spectators into the rest of a small cell, which can cost more than on a wide face at this coverage. Only a metal atom that is added, bare or in a complex, may bond to spectators, and not if one of its ligands is their like. Any other bond to one counts as another species, and so as another step. Whether such a layer would form, or last at a process's temperature, isn't tested here. Each reactant and product is at its lowest found, in a cell of its own with the whole layer. But IrCl3* was sought by landing the free molecule, so a lower form may lie behind a barrier. A path may pass through such a form, and the values still count from the given one.", "the_layer_alone_in_rev-vdW-DF2": {"copies_by_their_bonds": {"C to 1 Si": 8, "C to 1 Ir": 4}}, "search": "The learned potential PET-MAD began 18 scans and 40 guesses with the bonds half made, tried tops in 64 further arrangements of the spectators, and refined the lowest. DFT tried 3 of its lowest paths, and a lower one may exist. Moves between sites, of the spectators too, are taken to be faster than the step.", "known_errors": ["Against 15 barriers of small molecules on Ru, Rh, Ir and NiAl, derived from measurements (three are those of functionals that match molecular beams, one of them RPBE), the mean absolute error was 0.41 eV (46% of the mean size) in rev-vdW-DF2, 0.50 (55%) in r²SCAN+rVV10, 0.35 (39%) in optB88-vdW and 0.16 (18%) in RPBE. On average rev-vdW-DF2 put the 7 from the gas 0.56 eV (77%) too low, the 5 splittings on the surface 0.29 eV (31%) too low and the 3 recombinations 0.28 eV (22%) too high. In rev-vdW-DF2, 29 differences between them of over 0.2 eV (0.87 on average) were 58% off, and 86% had the right sign. So rev-vdW-DF2 missed our pass mark (0.2 eV and 25%, with differences under 50% off and 85% right in sign). RPBE met it. Trends between faces are barely tested. No measured case had a halogen, a precursor or a large ligand, or was on Mo or a silicide.", "In all 26 whole reactions that were checked against tabulated enthalpies (of metal halides, carbonyls and RuO₄), all four methods put the way from the gaseous precursor to the film too far uphill, by a mean 1.6 to 1.9 eV a molecule (47% to 57% of the mean size). Their spread doesn't show this error, and how it's shared among the steps is unknown.", "That check is of clean faces. Among spectators only two values were checked, water's binding among O on Ru and CO's barrier to burning among O on Rh (with 0.44 of a layer, against the measured 0.5), and the mean absolute error was 0.18 eV (20% of the mean size) in rev-vdW-DF2, 0.33 (37%) in r²SCAN+rVV10, 0.18 (21%) in optB88-vdW and 0.27 (30%) in RPBE. These are too few for a pass.", "A lower arrangement may exist. A fragment that is no step's reactant has seldom had such a start.", "Of 161 random states and tops on covered faces, a search twice as long from another seed found one lower by over 0.1 eV for 29 (18%), by 1.12 eV at most, and only a higher one for 25. It found one for 1 of the 2 that had none.", "In 14 random cases with no spin in the narrower cells, VASP's r²SCAN+rVV10 gave the saddles' heights over their two ends within 0.008 eV of this program's on average (1.0% of their mean size), and 0.04 eV at worst."], "outcome": "On the lowest proposed path DFT found no saddle, and its start relaxed straight to the products. The top is no stationary point: DFT relaxed it with its reacting coordinates held where PET-MAD's path was highest, and with springs on any other bond within the adsorbate that was about to part.", "entrance": "PET-MAD pressed the molecule through the layer onto the slab and lifted it off in several ways, and DFT relaxed only the highest point of the lowest one or two, with the height of its centre held and springs that keep its bonds from stretching far, which can raise it. A point whose layer then moved by over 0.8 Å is passed over, so the easiest way in may be lower. It lay 3.1 Å from the slab, and at -0.60 eV against the free molecule in rev-vdW-DF2. So no clear barrier over the gas was seen, but the potential may hide one further in. The layer moved by up to 0.7 Å in that relaxation, so a point further in may lie higher.", "in_rev-vdW-DF2": {"apart": {"IrCl3*": "Ir to 2 Ir and 2 Si; Cl to 1 Si"}, "along_the_path": {"top": {"eV_against_the_top_on_the_structures_mesh": 0.0, "parting_Ir1–Cl4_Å": 2.67, "bonded": "Ir to 4 Ir and 2 Si; Cl to 1 Si"}, "after": {"eV_against_the_top_on_the_structures_mesh": -0.39, "parting_Ir1–Cl4_Å": 3.42, "bonded": "Ir to 4 Ir and 2 Si; Cl to 1 Si"}}, "at_the_top": {"bonds_to_the_slab_Å": {"Ir1–Si(s)": [2.31, 2.52], "Ir1–Ir(s)": [2.71, 2.79, 2.81, 2.93], "Cl4–Si(s)": [2.18]}, "own_bonds_Å": {"Ir1–Cl2": 2.34, "Ir1–Cl3": 2.35, "Ir1–Cl4": 2.67}, "bader_charge_e": -1.58, "bader_charges_e": {"Ir1": -0.09, "Cl2": -0.43, "Cl3": -0.46, "Cl4": -0.6}, "work_function_eV": {"the_layer_alone": 4.38, "with_it": 4.91}, "wavenumbers_cm-1": "73 86 95 111 122 126 143 160 183 271 294 325", "to_the_nearest_spectators_Å": ["Cl3–H(l) 2.20", "Cl2–H(l) 2.48", "Cl4–H(l) 2.59"], "structure_Å": "Ir1 0.00 0.00 0.68; Cl2 0.04 1.85 2.12; Cl3 -1.08 -1.23 2.37; Cl4 2.09 -0.85 2.11; Si(s) -0.04 0.16 -1.83; Ir(s) 1.97 1.20 -1.11; Ir(s) -2.25 -0.19 -0.98; Ir(s) -0.28 -2.17 -0.91; Ir(s) -0.64 2.35 -0.68; Si(s) 1.92 -1.07 -0.05; H(l) -3.28 -1.12 2.33; H(l) -0.99 4.09 2.42; H(l) 2.47 -3.40 1.78"}}, "notes": ["On the clean face's lowest proposed path DFT found no saddle, as it only falls towards the products, so there is no top to compare.", "Where a top lies below the reactants or the products, the barrier is only the rise to the higher of those."], "doubts": ["Some of these results are doubtful; see the notes after them."], "notes_on_the_results": {"doubts": ["On PET-MAD 13 of 56 starts of IrCl3* broke up, so it may split where it reaches the slab, as most of those starts put it in a ready hole in the layer. Its state is only the lowest that stayed whole.", "IrCl3* on the clean face is 0.27 eV higher in rev-vdW-DF2 in the lowest pose found with no bond past the usual limit.", "In rev-vdW-DF2 2 of 6 starts of IrCl3* on the clean face didn't stay as they were. The lowest of those became IrCl* + 2 Cl*, 1.14 eV below the given state, which may be short-lived.", "On PET-MAD 63 of 112 starts of IrCl3* on the clean face broke up, so it may split as it lands. Its state is only the lowest that stayed whole."]}, "run_times": ["a search for a fragment's layers with the learned potential PET-MAD (176 atoms): 4,402 s on 16 vCPUs (AMD EPYC).", "anneals by molecular dynamics, and relaxations with a learned potential, and not DFT (144 atoms): 123 s on one shared H100.", "relaxations with a learned potential, and not DFT (144 atoms): 2 s on one shared H100.", "rev-vdW-DF2 relaxation of a slab in our DFT code, 5 runs (144 atoms): 119 to 333 s each on 16 vCPUs (AMD EPYC, Intel Xeon).", "rev-vdW-DF2 single point on a slab in our DFT code, with a search for lower electronic states, 4 runs (144 to 148 atoms): 47 to 871 s each on 16 vCPUs (AMD EPYC, Intel Xeon).", "a search for a fragment's poses with the learned potential PET-MAD (100 atoms): 922 s on 16 vCPUs (AMD EPYC).", "a search for a step's saddles with the learned potential PET-MAD, 2 runs (100 to 148 atoms): 641 to 2,912 s each on 16 vCPUs (Intel Xeon).", "a search for a fragment's poses among spectators with the learned potential PET-MAD (148 atoms): 1,750 s on 16 vCPUs (Intel Xeon).", "rev-vdW-DF2 search for a saddle and its ends in our DFT code, with the learned potential PET-MAD choosing the steps (148 atoms): 3,730 s on 16 vCPUs (Intel Xeon).", "r²SCAN+rVV10 single point on a slab in our DFT code, with a search for lower electronic states, 2 runs (144 to 148 atoms): 141 to 349 s each on 16 vCPUs (Intel Xeon).", "optB88-vdW single point on a slab in our DFT code, with a search for lower electronic states, 2 runs (144 to 148 atoms): 55 to 124 s each on 16 vCPUs (Intel Xeon).", "RPBE single point on a slab in our DFT code, with a search for lower electronic states, 2 runs (144 to 148 atoms): 38 to 40 s each on 16 vCPUs (Intel Xeon).", "rev-vdW-DF2 force constants of an adsorbate by finite differences in our DFT code (148 atoms): 614 s on 16 vCPUs (Intel Xeon)."]}